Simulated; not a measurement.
{"formula": "NdGa", "space_group": "Cmcm", "property": "phonon-limited electrical resistivity", "method": {"name": "An attempt at harmonic phonons and their coupling to the electrons by linear response in r²SCAN, without spin–orbit coupling, and then at the Boltzmann equation, whose result our own script scales to the converged plasma energy", "program": "our DFT code", "known_error": "In our tests it gave 0.35 to 1.6 times the measured resistivities of 37 compounds, and typically 0.85 times, but no crystal in those tests has 4f moments."}, "notes": ["Our DFT code relaxed the crystal again in r²SCAN, where its volume is the same. Linear response gave its harmonic phonons and their coupling to the electrons, on a mesh that stands for a supercell 11 Å wide. The electrons' smearing of 0.4 eV, with which the phonons were calculated, can hide a weak charge-density wave. For the sums over the Fermi surface, the phonons and their coupling were interpolated onto a much denser mesh.", "The 4f moments of Nd, which would scatter the carriers too, are left out.", "The remaining notes are on the crystal's structure and ground state.", "Nd is calculated as trivalent, with its 4f electrons held in the core, so their moment and levels are left out. Its PAW file is pslibrary's, regenerated with an added f projector that was set by agreement with VASP."], "caution": "Some of these results are doubtful; see the notes after them.", "values": {"resistivity_300K_microohm_cm": null}, "structure": {"cell": {"a": 4.476, "b": 11.261, "c": 4.186}, "sites": [["Nd", "4c", 0, 0.1401, 0.25], ["Ga", "4c", 0, 0.4302, 0.25]], "relaxed_in": "r²SCAN", "starting_structure": "a measured one from the Crystallography Open Database"}, "ground_state": {"method": "r²SCAN", "program": "our DFT code", "energy_above_hull_meV_per_atom": 0, "magnetic_order_without_4f_moments": "ferromagnetic"}, "notes_on_the_results": {"notes": ["No value is given. The ground state has moments, which a run in PBEsol didn't keep, and this calculation is of the crystal without them.", "The run's numbers follow all the same. They may be far off.", "By the Boltzmann equation, phonons give a perfect crystal 98.2 μΩ cm at 300 K, as the inverse of its mean conductivity. It is 106 along a, 121 along b and 78.0 along c.", "Carriers, in r²SCAN: a plasma energy of 2.51 eV, 0.73 states per eV per atom at the Fermi level, and a root mean square speed of 0.30 × 10⁶ m/s. The plasma energy is a root mean square over directions. It is 2.40 along a, 2.29 along b and 2.82 along c. The density of states is averaged over much less than 0.1 eV, and a mean over that range differs from it.", "Scattering: λ = 0.48, and λ_tr = 0.52 with each collision counted by how much it turns the current. Half of λ_tr comes from phonons under 10.6 meV. The lifetime, by Drude's formula, is 7.88 fs.", "In μΩ cm, the resistivity is 1207 λ_tr over the square of the plasma energy in eV, times 0.98 for how fully 300 K excites the phonons, and times 1.01 for the rest: the current favours the states that scatter least, and the bands change within kT of the Fermi level. With only the temperature and the phonons' excitation changed, as in Ziman's formula, it rises by 0.346% per K at 300 K, and falls to 19.8 μΩ cm at 77 K, where that formula errs high. Half of the resistivity at 77 K comes from phonons under 10.3 meV.", "The mean free path, weighted by the current, is 3.03 nm. A square wire 8 nm wide along c, the best of three directions at right angles, would have 96.8 μΩ cm, if its walls scatter every electron diffusely. Wires in other directions may differ: in our two tests on cubic metals, they gave up to 7% more in NiAl, and about twice as much in ReO₃.", "By Drude's formula, the resistivity is scaled from the plasma energy on the Fermi surface's mesh to the converged one. The mean free path isn't scaled, and its change with the mesh isn't given. With an eighth of the points on the mesh for the Fermi surface, the resistivity comes out 1% lower, and the wire's differs by 1%. The full mesh's density of states is within 3% of the converged one. The phonons' own mesh wasn't refined. The phonons were calculated directly at none of the wavevectors that would double the primitive cell, so an instability there could be missed.", "The remaining notes are on the crystal's structure and ground state.", "DFT often gives a metal weak moments, outside its 4f shells, that the real one lacks, so this one's may not be real. In the real crystal, ordered 4f spins can induce such weak moments, and set their order."]}, "run_times": {"this_property": ["Our DFT code, r²SCAN single point (4 atoms, 90 k-points): 12 s on 4 vCPUs (Intel Xeon).", "Our DFT code, r²SCAN relaxation (4 atoms, 420 k-points, 5 steps): 36 s on 4 vCPUs (Intel Xeon).", "Our DFT code, r²SCAN relaxation (4 atoms, 2,048 k-points, 3 steps): 8 s on 16 vCPUs (AMD EPYC).", "Our DFT code, r²SCAN DFPT electron–phonon coupling with its ground state, Boltzmann resistivity and Eliashberg equations (4 atoms, 405 k-points, 15-point q-mesh, 7,680-point fine k- and q-mesh): 53 min on 16 vCPUs (Intel Xeon).", "Together these used 14 vCPU-hours."]}}